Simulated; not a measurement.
{"formula": "K2Li2USe4", "space_group": "C2/m", "property": "electric field gradients and quadrupole couplings", "method": {"name": "r²SCAN+rVV10", "program": "dft", "known_error": "In our tests on 74 crystals, none a known magnet or with a U, 83 quadrupole couplings lay typically 10% from the measured ones, but small ones can be far off, and in four salts with nearly degenerate d orbitals Fe's Mössbauer splittings were mostly 1.6 to 3 times too large."}, "notes": ["The gradients are for atoms at rest. Vzz is the tensor's principal value of largest size. A coupling is the size of eQVzz/h, for the isotope's tabulated quadrupole moment Q (Stone, IAEA, INDC(NDS)-0833, 2021). A site's number counts its element's sites in the structure's order.", "Spin–orbit coupling is left out, which can move the gradients at and beside U. In our tests it moved some heavy elements' by next to nothing, and Bi's in Bi₂Se₃ by over half.", "The gradients are those of the magnetic state, whose order, uneven filling of the orbitals or slight distortion can give a site a gradient or an asymmetry that the structure's symmetry forbids. Where it makes a site's atoms differ, the largest is given. An NQR line leaves out the hyperfine field of that order, which would split it.", "The remaining notes are on the crystal's structure and ground state.", "A partly filled 5f shell has several states in r²SCAN, and a calculation can end in one that is up to 0.1 eV per atom above the lowest, with another gap and another ranking of the magnetic orders.", "The ground state's moments on uranium are the spins alone, without the orbital moments that spin–orbit coupling brings. The real moments on uranium, and their order, may be quite different, or they may vanish.", "r²SCAN puts the filled 5f levels of uranium too high and the empty ones too low, so the real gap may be much wider than r²SCAN's.", "r²SCAN+rVV10 can choose the wrong magnetic order, or give one to a crystal that really has none."], "caution": "Some of these results are doubtful; see the notes after them.", "values": {"sites": {"K": {"Vzz_1e21_V_per_m2": -0.51, "asymmetry": 0.24, "isotope": "39K", "quadrupole_coupling_size_MHz": 0.747, "highest_NQR_line_MHz": 0.377}, "Li": {"Vzz_1e21_V_per_m2": -0.029, "asymmetry": 0.41, "Vzz_axis": "along b", "isotope": "7Li", "quadrupole_coupling_size_MHz": 0.028, "highest_NQR_line_MHz": 0.015}, "U": {"Vzz_1e21_V_per_m2": null}, "Se1": {"Vzz_1e21_V_per_m2": -2.17, "asymmetry": 0.88}, "Se2": {"Vzz_1e21_V_per_m2": -0.97, "asymmetry": 0.91}}}, "structure": {"cell": {"a": 15.269, "b": 4.236, "c": 7.698, "beta": 110.54}, "sites": [["K", "4i", 0.1371, 0, 0.5627], ["Li", "4i", 0.3173, 0, 0.0106], ["U", "2a", 0, 0, 0], ["Se", "4i", 0.197, 0, 0.1774], ["Se", "4i", 0.4838, 0, 0.2384]], "relaxed_in": "r²SCAN+rVV10", "starting_structure": "a calculated one from the Alexandria database"}, "ground_state": {"method": "r²SCAN+rVV10", "program": "dft", "energy_above_hull_meV_per_atom": null, "magnetic_order": "antiferromagnetic", "kind_of_order_is_decided_in_this_method": false}, "notes_on_the_results": {"notes": ["In 10²¹ V/m², Vzz comes out as +6.64 (asymmetry 0.54) at U. That isn't given as a value, since the f shell may be partly filled, and this calculation can't be relied on for which of its orbitals are filled.", "Where the asymmetry is near 1, Vzz's sign and axis say little.", "The remaining notes are on the crystal's structure and ground state.", "The magnetic order is undecided, since the lowest states are too close to rank with confidence.", "The gap can differ in other magnetic orders that lie close in energy.", "The f electrons can settle in several states here, and a plain start needn't reach the lowest. So after a first relaxation and search of the magnetic orders, the DFT code searched for it, on coarse settings and with no symmetry imposed. The r²SCAN+rVV10 structure and order were then found again, starting from that search's orbitals, which have less symmetry than the structure that is given, as the final ones may. A lower state may still exist, as in a larger cell. The crystal isn't compared with competing phases, since their orbitals weren't searched in that way. The ground state wasn't run with spin–orbit coupling."]}, "run_times": {"this_property": ["r²SCAN+rVV10 single point with electric field gradients (18 atoms, 100 k-points, spin-polarised): 9.8 min on 4 vCPUs (Intel Xeon)."]}}